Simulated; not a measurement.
{"fragment": "CO", "formula": "CO", "covered_by": "CO*, 6 in the cell, or 3.8 a nm²", "face": "CoSi(100)", "about": "Part of a network of reactions for the thermal atomic layer deposition of CoSi on itself. The slab was cut from the crystal at rev-vdW-DF2's lattice (a = 4.419 Å), and is 7.5 Å thick, with its lowest 50% of atoms held and Co and Si outermost. In rev-vdW-DF2 it had the lowest surface energy, by only 1 to 3%, of 29 endings of 6 low-index faces that aren't polar, each in its smallest cell, at chemical potentials midway between those of the film's equilibria with its two neighbouring solids. In rev-vdW-DF2's tests of this slab with Cl, CO and an adatom, a finer k-mesh than the energies' moved an energy of adsorption by up to 0.008 eV (0.5%), a wider cell (where the site was the same) by 0.005 eV (0.3%), and more held layers by 0.01 eV (0.7%), where the percentages are of those energies' mean size. The clean slab has no moment in rev-vdW-DF2, but r²SCAN+rVV10 has a magnetic state that is 20 meV an atom lower, which isn't used.", "method": "Plane-wave PAW DFT in our DFT code. rev-vdW-DF2 made the structures and vibrations, from starts that learned potentials proposed, and r²SCAN+rVV10, optB88-vdW and RPBE are single points on those structures. optB88-vdW is close kin to rev-vdW-DF2, so their agreement shows little. RPBE has no dispersion, so it binds large fragments too weakly, to the slab and to each other. A star marks what is adsorbed. Energies are electronic, with no zero-point energy unless they say so. PET-MAD ran with D3 dispersion. The slab is Co64Si64, with its lowest 64 atoms held, in a cell of 1.56 nm² by 22.5 Å, with a dipole correction. Its k-mesh is 2×2 shifted for structures and 2×2 shifted for energies, which are extrapolated from a Gaussian smearing of 0.2 eV. Each energy had a search for lower electronic states. rev-vdW-DF2's also tested for a magnet, and the other methods have spin only where it found one. In a bond or a structure the slab's atoms are marked (s) and the layer's (l), and z is from the slab's highest atom under the layer alone. Atoms count as bonded within 1.22 times the sum of their covalent radii plus 0.1 Å, and hollows of different stacking aren't told apart. Wavenumbers are with the slab held still, so by the reduced mass the stretch of a bond to one of its atoms is too low, by up to about half where that atom is much the lighter. The layer is held still too, so the stretch of a heavy atom's bond to one of its light atoms can be several times too low. The layer's copies are spectators, and whatever the equation names is added to them. Every structure has that same count, which stay whole on the slab but are arranged anew, and its energy is taken against the layer alone, as its own search arranged it, which needn't be the lowest way. What is added can squeeze the spectators into the rest of a small cell, which can cost more than on a wide face at this coverage. Only a metal atom that is added, bare or in a complex, may bond to spectators, and not if one of its ligands is their like. Any other bond to one counts as another species, and so as another step. Whether such a layer would form, or last at a process's temperature, isn't tested here.", "the_layer_alone_in_rev-vdW-DF2": {"copies_by_their_bonds": {"C to 1 Co": 6}}, "known_errors": ["Against 9 binding energies of H, O and small molecules on Ru, Rh and Ir, derived from measurements, the mean absolute error was 0.33 eV (29% of the mean size) in rev-vdW-DF2, 0.49 (43%) in r²SCAN+rVV10, 0.33 (29%) in optB88-vdW and 0.29 (25%) in RPBE. In rev-vdW-DF2, all of them were too strong. RPBE's error is mostly that of NH₃ and two alkanes, which it binds too weakly or not at all. In rev-vdW-DF2, 7 differences between them of over 0.2 eV (0.61 on average) were 25% off, and 100% had the right sign. So rev-vdW-DF2 missed our pass mark (0.2 eV and 25%, with differences under 50% off and 85% right in sign). Trends between faces are barely tested. No measured case had a halogen, a precursor or a large ligand, or was on Mo or a compound.", "That check is of clean faces. Among spectators only two values were checked, water's binding among O on Ru and CO's barrier to burning among O on Rh (with 0.44 of a layer, against the measured 0.5), and the mean absolute error was 0.18 eV (20% of the mean size) in rev-vdW-DF2, 0.33 (37%) in r²SCAN+rVV10, 0.18 (21%) in optB88-vdW and 0.27 (30%) in RPBE. These are too few for a pass.", "A lower arrangement may exist. A fragment that is no step's reactant has seldom had such a start.", "Of 161 random states and tops on covered faces, a search twice as long from another seed found one lower by over 0.1 eV for 29 (18%), by 1.12 eV at most, and only a higher one for 25. It found one for 1 of the 2 that had none.", "In 14 random cases with no spin in the narrower cells, VASP's r²SCAN+rVV10 gave the saddles' heights over their two ends within 0.008 eV of this program's on average (1.0% of their mean size), and 0.04 eV at worst."], "search": "The learned potential PET-MAD relaxed 72 starts, and then 32 changes to the lowest. Another learned potential relaxed the lowest again. DFT relaxed 3 of the proposed structures.", "reaction": "CO(g) → CO*", "its_energy_eV": {"covered": {"rev-vdW-DF2": -2.08, "r²SCAN+rVV10": -2.26, "optB88-vdW": -2.05, "RPBE": -1.69, "range": "0.57 eV, 28% of their mean size (0.21 eV without RPBE)", "signs": "agree"}, "clean": {"rev-vdW-DF2": -2.08, "r²SCAN+rVV10": -2.26, "optB88-vdW": -2.04, "RPBE": -1.72}}, "rise_from_the_clean_face_eV": {"rev-vdW-DF2": 0.01, "r²SCAN+rVV10": 0.01, "optB88-vdW": 0.0, "RPBE": 0.03, "range": "0.03 eV, of values near zero (0.01 eV without RPBE)", "signs": "too near zero to tell"}, "in_rev-vdW-DF2": {"bonded": "C to 1 Co", "bonded_on_the_clean_face": "C to 1 Co", "bonds_to_the_slab_Å": {"C1–Co(s)": [1.75]}, "own_bonds_Å": {"C1–O2": 1.16}, "bader_charge_e": -0.21, "bader_charges_e": {"C1": 0.89, "O2": -1.1}, "work_function_eV": {"the_layer_alone": 5.58, "with_it": 5.67}, "wavenumbers_cm-1": "55 61 425 439 445 1993", "to_the_nearest_spectators_Å": ["C1–C(l) 4.42", "C1–C(l) 4.42", "C1–C(l) 4.43"], "structure_Å": "C1 0.00 0.00 1.74; O2 0.08 0.12 2.89; Co(s) -0.11 -0.14 0.00; C(l) -3.11 3.14 1.74; C(l) 3.13 -3.12 1.75; C(l) 3.13 3.14 1.74"}, "notes": ["Some of the clean face's values are from a cell of another width."], "run_times": ["a search for a fragment's layers with the learned potential PET-MAD (192 atoms): 13,834 s on 16 vCPUs (Intel Xeon).", "anneals by molecular dynamics, and relaxations with a learned potential, and not DFT (140 atoms): 121 s on one shared H100.", "relaxations with a learned potential, and not DFT, 2 runs (140 to 142 atoms): 1 to 2 s each on one shared H100.", "rev-vdW-DF2 relaxation of a slab in our DFT code, 7 runs (140 to 142 atoms): 187 to 588 s each on 16 vCPUs (AMD EPYC, Intel Xeon).", "rev-vdW-DF2 single point on a slab in our DFT code, with a search for lower electronic states, 4 runs (140 to 142 atoms): 53 to 9,997 s each on 16 vCPUs (Intel Xeon).", "a search for a fragment's poses with the learned potential PET-MAD (130 atoms): 369 s on 16 vCPUs (AMD EPYC).", "a search for a fragment's poses among spectators with the learned potential PET-MAD (142 atoms): 1,168 s on 16 vCPUs (Intel Xeon).", "r²SCAN+rVV10 single point on a slab in our DFT code, with a search for lower electronic states, 2 runs (140 to 142 atoms): 252 to 562 s each on 16 vCPUs (Intel Xeon).", "optB88-vdW single point on a slab in our DFT code, with a search for lower electronic states, 2 runs (140 to 142 atoms): 145 to 186 s each on 16 vCPUs (Intel Xeon).", "RPBE single point on a slab in our DFT code, with a search for lower electronic states, 2 runs (140 to 142 atoms): 42 to 46 s each on 16 vCPUs (AMD EPYC, Intel Xeon).", "rev-vdW-DF2 force constants of an adsorbate by finite differences in our DFT code (142 atoms): 279 s on 16 vCPUs (AMD EPYC)."]}